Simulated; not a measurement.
{"formula": "Sr2NdTaO6", "space_group": "P2_1/c", "property": "relaxed structure and formation energy", "method": {"name": "r²SCAN", "program": "our DFT code", "known_error": "On compounds of trivalent lanthanides with 4f in the core in our tests, it missed measured volumes by 1.5% and five formation enthalpies by 0.1 eV per atom on average. Its competing phases and elements may have used any of our builds. Put on one zero, their energies agreed within 0.13 meV per atom in nine of ten, but about one magnetic run in fifty ended in another state."}, "notes": ["The values with spin–orbit coupling rest on a further run, with no atom moved. All the others leave it out. In our tests on six compounds, our DFT code and VASP differed by 0.01 eV per atom on average in the coupling's effect on the formation energy.", "The hull is built from a list of measured and predicted phases of these elements, in the same method. Most of those were relaxed by a learned potential and then loosely by DFT, which in a few left the potential's cell as it was.", "A label such as O1 counts that element's sites, in the structure's order.", "Nd is calculated as trivalent, with its 4f electrons held in the core, so their moment and levels are left out. Its PAW file is pslibrary's, regenerated with an added f projector that was set by agreement with VASP.", "Holding 4f in the core leaves false steps in formation energy from one lanthanide to the next. In our tests against measurement, and relative to La₂O₃, the sesquioxides in plain r²SCAN are bound too weakly by 0.4 eV for each Pr, 0.25 for Nd and 0.1 for Sm, and too strongly by up to 0.1 for Tb to Er and 0.2 for Tm. Gd's and Lu's, with 4f in the valence, are 0.15 and 0.2 too weak on that scale. The steps are smaller in alloys. The energy above the hull mostly cancels these steps. A frozen 4f shell overstates the lanthanides' contraction. In our r²SCAN tests against measured cells, insulators' volumes were typically 2% too large with Pr or Nd and 1 to 2% too small with Dy to Tm, against 0.5% too large with Y, La or Lu.", "The gap in r²SCAN is usually too narrow, but the 4f levels that are left out, above all Pr's and Tb's, can really lie inside a wide gap, and make the real one narrower still.", "Its values with spin–orbit coupling are our DFT code's without it, plus the changes that VASP finds in r²SCAN, since our DFT code can't add it with our PAW files that hold 4f electrons in the core."], "values": {"formation_energy_eV_per_atom": -3.368, "energy_above_hull_meV_per_atom": 0, "band_gap_eV": 4.25, "gap_is_direct": false, "least_direct_gap_eV": 4.39, "density_g_per_cm3": 6.7, "volume_Å3_per_atom": 14.79, "magnetic_order_without_4f_moments": "none", "formation_energy_with_spin_orbit_eV_per_atom": -3.357, "band_gap_with_spin_orbit_eV": 4.19, "least_direct_gap_with_spin_orbit_eV": 4.29, "dimensions_of_bonding": 3, "is_polar": false, "nearest_neighbours_Å": {"Ta–O": 2.0, "Nd–O": 2.34, "Sr–O": 2.5}, "neighbours": {"Sr": "8 O at 2.50 to 3.01 Å [2 more O at 3.46 to 3.55 Å]", "Nd": "6 O (2 at 2.34, 2 at 2.35 and 2 at 2.36 Å) [NdO₆ octahedron, angles 87 to 93°]", "Ta": "6 O (4 at 2.00 and 2 at 2.01 Å) [TaO₆ octahedron]", "O1": "1 Ta at 2.00 Å, 1 Nd at 2.35 Å and 2 Sr at 2.50 and 2.61 Å", "O2": "1 Ta at 2.00 Å, 1 Nd at 2.34 Å and 3 Sr (1 at 2.52, 1 at 2.82 and 1 at 2.98 Å)", "O3": "1 Ta at 2.01 Å, 1 Nd at 2.36 Å and 3 Sr (1 at 2.53, 1 at 2.78 and 1 at 3.01 Å)"}, "shortest_distances_of_other_pairs_Å": {"Sr–Nd": 3.44, "Sr–Ta": 3.46}, "lowest_mixture_of_other_formulas": [{"formula": "Sr4Ta2O9", "space_group": "P2_1/c", "share_of_atoms": 0.75, "formation_energy_eV_per_atom": -3.276, "structure_is_from": "Alexandria"}, {"formula": "Nd2O3", "space_group": "Ia-3", "share_of_atoms": 0.25, "formation_energy_eV_per_atom": -3.616, "structure_is_from": "the Materials Project"}], "energy_above_that_mixture_meV_per_atom": -7}, "measured": ["Measured at an unlisted temperature: a = 5.867 Å, b = 5.980 Å, c = 10.195 Å and β = 124.90° (Kato et al., Journal of the Ceramic Society of Japan 107, 633, 1999; COD 1544446). The relaxed volume is 0.8% larger. In the measured cell, the relaxed fractional coordinates put every atom within 0.25 Å of its measured place.", "Measured: volume 14.67 Å³/atom (diffraction)."], "structure": {"cell": {"a": 5.871, "b": 6.015, "c": 10.203, "beta": 124.82}, "sites": [["Sr", "4e", 0.2604, 0.0443, 0.7487], ["Nd", "2a", 0, 0, 0], ["Ta", "2d", 0.5, 0, 0.5], ["O", "4e", 0.1772, 0.0352, 0.2722], ["O", "4e", 0.2735, 0.6863, 0.0469], ["O", "4e", 0.3732, 0.2729, 0.555]], "relaxed_in": "r²SCAN", "before_relaxation": {"source": "a measured one from the Crystallography Open Database", "space_group": "P2_1/c", "cell": {"a": 5.867, "b": 5.98, "c": 10.195, "beta": 124.9}, "sites": [["Sr", "4e", 0.264, 0.0409, 0.751], ["Nd", "2a", 0, 0, 0], ["Ta", "2d", 0.5, 0, 0.5], ["O", "4e", 0.184, 0.015, 0.269], ["O", "4e", 0.273, 0.673, 0.044], ["O", "4e", 0.359, 0.245, 0.566]]}}, "notes_on_the_results": {"notes": ["DFT reaches this structure both by itself and after a learned potential has taken the relaxation's first steps. No distortion of lower symmetry was looked for, except any that an order of spins or orbitals brings, so the crystal may be unstable against one.", "Through its 8 O, Sr shares faces with 1 Nd and 1 Ta, edges with 4 Sr, 2 Nd and 2 Ta, and corners with 6 Sr, 1 Nd and 1 Ta. Through its 6 O, Nd shares faces with 2 Sr, edges with 4 Sr, and corners with 2 Sr and 6 Ta. Through its 6 O, Ta shares faces with 2 Sr, edges with 4 Sr, and corners with 2 Sr and 6 Nd.", "The formation energy is relative to fcc Sr (ferromagnetic in r²SCAN, unlike the real metal; the moments lower that metal by about 8 meV per Sr atom), double hcp Nd, bcc Ta and O₂ molecules.", "Learned potentials relaxed some other structures of this formula and put them higher, and DFT didn't calculate them. The nearest is in space group Fm-3m, and is estimated to lie about 115 meV per atom higher.", "The relaxed crystal is itself among the listed phases, one from the Materials Project, and the Materials Project or the COD lists a sample in its space group.", "No moments survive from a start with parallel spins.", "The band gap is indirect, from a point near k = (0.04, 0.4, −0.41) to Γ. The least direct gap lies at Γ. Here k is in the reciprocal axes of the conventional cell.", "In VASP's r²SCAN, the gap with spin–orbit coupling is 4.19 eV, against 4.25 eV without it."]}, "run_times": {"relaxation_and_ground_state": ["The learned potential PET-OMat, first guess at the structure, which DFT may not use (20 atoms): 8 s on 4 vCPUs (Intel Xeon).", "Our DFT code, r²SCAN single point, 3 runs (20 atoms): from 16 s to 36 s (both of those: 36 k-points, spin-polarised) on 4 vCPUs, summing to 81 s.", "Our DFT code, r²SCAN relaxation, 2 runs (20 atoms, 5 steps): 8 s (36 k-points) and 10 s (24 k-points) on 16 vCPUs (Intel Xeon).", "Our DFT code, r²SCAN single point with band energies (20 atoms, 36 k-points, bands at 97 k-points): 12 s on 16 vCPUs (AMD EPYC).", "Our DFT code, r²SCAN single point with band energies, 2 runs (20 atoms, 36 k-points): 22 s (bands at 15 k-points) and 26 s (bands at 51 k-points) on 4 vCPUs (Intel Xeon Platinum 8488C)."]}}